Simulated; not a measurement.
{"formula": "As2Se3", "space_group": "P-3m1", "property": "electronic permittivity and Born charges", "method": {"name": "HSE06 perturbation theory, with the ions held, on the structure from r²SCAN+rVV10", "program": "dft", "known_error": "In our tests of HSE06 on 19 crystals without moments, the electronic permittivity was typically 2% from the measured one, and at worst 35% too low."}, "notes": ["Those differ slightly, which adds to the error of any difference between the runs, and can by itself fail a check.", "The indices and the reflectance, at normal incidence, hold well below the gap and above the vibrations, and the polarisability is by Clausius and Mossotti's relation. A single permittivity is a mean over directions, and the single index and the reflectance follow from the mean electronic permittivity. The principal indices are listed lowest first, and the birefringence is their spread.", "Tensors have x along a and y in the plane of a and b, and a Born tensor is that of the atom at its site's listed position, with a row for each direction of the field. An element's sites are numbered in the structure's order.", "The structure's stability wasn't tested in HSE06."], "caution": "Some of these results are doubtful; see the notes after them.", "structure": {"cell": {"a": 3.764, "c": 9.514}, "sites": [["As", "2d", "1/3", "2/3", 0.1845], ["Se", "1a", 0, 0, 0], ["Se", "2d", "1/3", "2/3", 0.6623]], "relaxed_in": "r²SCAN+rVV10", "starting_structure": "a calculated one from the Alexandria database"}, "values": {"electronic_permittivity": 22.8, "refractive_index": 4.77, "principal_refractive_indices": [3.354, 5.342, 5.342], "birefringence": 1.988, "reflectance_below_the_gap": 0.427, "electronic_polarisability_Å3_per_formula_unit": 24.5, "electronic_permittivity_tensor": [[28.5, 0, 0], [0, 28.5, 0], [0, 0, 11.2]], "born_charges_e": [{"site": "As", "mean": 6.23, "tensor": [[8.38, 0, 0], [0, 8.38, 0], [0, 0, 1.92]]}, {"site": "Se1", "mean": -4.88, "tensor": [[-6.0, 0, 0], [0, -6.0, 0], [0, 0, -2.64]]}, {"site": "Se2", "mean": -3.79, "tensor": [[-5.38, 0, 0], [0, -5.38, 0], [0, 0, -0.6]]}]}, "measured": ["Measured on As2Se3 (phase not stated): electronic permittivity 8.8 (along c, 300 K).", "Measured on As2Se3 (phase not stated): electronic permittivity 10.5 (along a, 300 K).", "Measured on As2Se3 (amorphous): refractive index 2.784 (at 8000 nm).", "Measured on As2Se3 (amorphous): refractive index 2.796 (at 4000 nm).", "Measured on As2Se3 (amorphous): refractive index 2.78 (at 8000 nm)."], "ground_state": {"method": "r²SCAN+rVV10", "program": "dft", "energy_above_hull_meV_per_atom": 39, "magnetic_order": "none"}, "notes_on_the_results": {"notes": ["Where the gap without exact exchange is narrow or closed, as it is here, HSE06's electronic permittivity can be far off.", "The remaining notes are on the crystal's structure and ground state.", "The crystal lies 39 meV per atom above another structure of this formula, a measured one (COD 9011471) in space group P2_1/c.", "At its size, the gap in r²SCAN+rVV10 is typically 20 to 40% too narrow, by our tests, and can be under half the real one."]}, "run_times": {"this_property": ["HSE06 single point (5 atoms, 72 k-points): 13 s on 16 vCPUs (AMD EPYC).", "HSE06 DFPT permittivity and Born charges with their ground state (5 atoms, 72 k-points): 2.9 min on 16 vCPUs (AMD EPYC).", "HSE06 DFPT permittivity and Born charges with their ground state (5 atoms, 243 k-points, 1,176-point k-mesh for the field's response in a reduced basis, 3,200-point k-mesh for the sum of the electric susceptibility, 4×4×4 k-mesh for the exact exchange in that response): 12 min on 32 vCPUs (AMD EPYC).", "r²SCAN DFPT permittivity and Born charges with their ground state (5 atoms, 72 k-points): 54 s on 4 vCPUs (AMD EPYC).", "r²SCAN DFPT permittivity and Born charges with their ground state (5 atoms, 400 k-points, 1,536-point k-mesh for the density and further k-points of its own for the field's response): 82 s on 16 vCPUs (Intel Xeon).", "Together these used 7.4 vCPU-hours."]}}